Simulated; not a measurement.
{"formula": "KTiO(AsO4)", "space_group": "Pna2_1", "property": "the electronic and static permittivities, Born charges and optical vibrations at Γ", "method": {"name": "the dielectric response, starting from the crystal as relaxed in r²SCAN0", "program": "our DFT code", "run_in": "r²SCAN0", "as_run": ["Our DFT code calculated the response to a field and the vibrations at Γ by perturbation theory in r²SCAN0, for the relaxed crystal. The force constants come from a coarser k-mesh than usual, and are corrected by the change that r²SCAN shows between the two."], "by_quantity": ["birefringence: r²SCAN0, of the electrons alone, at long wavelengths; in size", "refractive index: r²SCAN0, of the electrons alone, at long wavelengths"], "in_general": "Perturbation theory gives the electronic permittivity and, except in most magnets, the Born charges. Where it can't take the ground state's functional, another stands in. Harmonic vibrations give the ions' part. Against measurements, r²SCAN's electronic permittivity was typically 5% off (HSE06's 2%), at worst 31% high or 66% low, and the top frequency 3%. Across 120 crystals, r²SCAN's static permittivity was typically 4% off below 20, and 21% above. Our DFT code gives the electrons' response and force constants. A repeat uses VASP. Our own scripts take slopes where runs give only forces or Berry phases, impose symmetry and sum rules, find the modes, and apply Gonze and Lee's formulas."}, "notes": ["Our DFT code calculated the response to a field and the vibrations at Γ by perturbation theory in r²SCAN0, for the relaxed crystal. The force constants come from a coarser k-mesh than usual, and are corrected by the change that r²SCAN shows between the two."], "structure": {"cell": {"a": 13.057, "b": 6.544, "c": 10.709}, "sites": [["K", "4a", 0.1086, 0.2002, 0], ["K", "4a", 0.1255, 0.779, 0.2557], ["Ti", "4a", 0.1274, 0.5062, 0.5604], ["Ti", "4a", 0.246, 0.7671, 0.8121], ["As", "4a", 0.0019, 0.3319, 0.3044], ["As", "4a", 0.1812, 0.0083, 0.5531], ["O", "4a", 0.0071, 0.5363, 0.671], ["O", "4a", 0.0131, 0.4985, 0.4194], ["O", "4a", 0.099, 0.8232, 0.826], ["O", "4a", 0.106, 0.1843, 0.2866], ["O", "4a", 0.107, 0.2086, 0.5825], ["O", "4a", 0.1083, 0.8075, 0.5185], ["O", "4a", 0.2177, 0.5609, 0.6759], ["O", "4a", 0.2199, 0.4557, 0.4258], ["O", "4a", 0.2394, 0.5414, 0.9312], ["O", "4a", 0.2414, 0.4663, 0.1747]], "relaxed_in": "r²SCAN0", "starting_structure": "a measured one from the Crystallography Open Database"}, "values": {"electronic_permittivity": 3.1, "static_permittivity": 15.8, "refractive_index": 1.761, "birefringence": 0.087, "lowest_optical_vibration_at_Γ_in_cm⁻¹": 45, "highest_vibration_at_Γ_without_the_longitudinal_shift_in_cm⁻¹": 992, "highest_vibration_at_Γ_with_the_longitudinal_shift_in_cm⁻¹": 994}, "notes_on_the_results": {"notes": ["Electronic permittivity ε∞, with the ions held: 2.99 along a, 3.02 along b and 3.30 along c, with a mean of 3.10. Well below the gap and above the vibrations, the mean gives a refractive index of 1.761, and the birefringence is 0.087.", "Born charges in e, as means over directions, with their range over an element's sites: K +1.22 to +1.23, Ti +5.44 to +5.72, As +3.81 to +3.85, O −2.70 to −1.92.", "Static permittivity, with the ions free and the cell held: 11.6 along a, 13.1 along b and 22.7 along c, with a mean of 15.8. Of the 12.7 that the ions add to the mean, 1.17 comes from the vibration at 181 cm⁻¹ (kinetic energy 48% O, 34% Ti and 14% As). The lowest vibration that adds 0.1 or more is at 45 cm⁻¹ (51% O, 22% As and 22% Ti), and adds 0.12. The polar vibrations' mean frequency, weighted by what each adds and taken over inverse squares, is 155 cm⁻¹.", "Optical vibrations at Γ, without the longitudinal shift, run from 45 to 992 cm⁻¹, and number 189. The lowest one's kinetic energy is 51% O, 22% As and 22% Ti, and the highest one's 85% O and 12% As. With the field that a long polar wave brings, the highest frequency in any direction is 994 cm⁻¹."]}, "run_times": {"this_calculation": ["Our DFT code, r²SCAN0 DFPT Γ-point phonons with their ground state (64 atoms, 4 k-points): 7.6 h on 32 vCPUs (Intel Xeon).", "Our DFT code, r²SCAN DFPT Γ-point phonons with their ground state, 2 runs (64 atoms): 2.5 min (4 k-points) and 6.9 min (12 k-points) on 16 vCPUs (AMD EPYC).", "Our DFT code, r²SCAN0 single point (64 atoms, 4 k-points): 2.1 min on 16 vCPUs (Intel Xeon).", "Our DFT code, r²SCAN0 DFPT permittivity and Born charges with their ground state (64 atoms, 4 k-points): 15 min on 32 vCPUs (AMD EPYC).", "Together these used 255 vCPU-hours."]}}